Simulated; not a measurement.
{"formula": "NbFe5", "space_group": "F-43m", "property": "electric field gradients and quadrupole couplings", "method": {"name": "r²SCAN", "program": "dft", "known_error": "In our tests on 74 crystals, none a known magnet or with a U, 83 quadrupole couplings lay typically 10% from the measured ones, but small ones can be far off, and in four salts with nearly degenerate d orbitals Fe's Mössbauer splittings were mostly 1.6 to 3 times too large."}, "notes": ["The gradients are for atoms at rest. Vzz is the tensor's principal value of largest size. A site's number counts its element's sites in the structure's order.", "The gradients are those of the magnetic state, whose order, uneven filling of the orbitals or slight distortion can give a site a gradient or an asymmetry that the structure's symmetry forbids. Where it makes a site's atoms differ, the largest is given.", "The remaining notes are on the crystal's structure and ground state.", "r²SCAN can give a metal moments that are too large, or that the real one lacks, and can choose the wrong order."], "values": {"sites": {"Nb": {"Vzz_1e21_V_per_m2": 0.0}, "Fe1": {"Vzz_1e21_V_per_m2": 0.0}, "Fe2": {"Vzz_1e21_V_per_m2": -6.54, "asymmetry": 0.0, "Vzz_axis": "along ⟨111⟩"}}}, "structure": {"cell": {"a": 6.763}, "sites": [["Nb", "4a", 0, 0, 0], ["Fe", "4c", 0.25, 0.25, 0.25], ["Fe", "16e", 0.6246, 0.6246, 0.6246]], "relaxed_in": "r²SCAN", "starting_structure": "a calculated one from the Alexandria database"}, "ground_state": {"method": "r²SCAN", "program": "dft", "energy_above_hull_meV_per_atom": 0, "magnetic_order": "ferrimagnetic"}, "notes_on_the_results": {"notes": ["By Löwdin's projections, Fe2's d orbitals hold 6.79 electrons, and dxy + dx²−y² − (dxz + dyz)/2 − dz² is −0.11, with z along the axis of Vzz. These counts move charge from anions to cations, so they compare only between sites with like neighbours, and to about 0.03 electron. A positive imbalance makes Vzz more positive, but uneven p orbitals, which aren't counted, often outweigh it."]}, "run_times": {"this_property": ["r²SCAN single point with electric field gradients, 2 runs (6 atoms, spin-polarised): 48 s (13×13×13 k-mesh) and 83 s (17×17×17 k-mesh) on 4 vCPUs (AMD EPYC).", "r²SCAN single point (6 atoms, 11×11×11 k-mesh, spin-polarised): 40 s on 4 vCPUs (AMD EPYC).", "Together these used 11 vCPU-minutes."]}}